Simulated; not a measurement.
{"property": "core-level binding energies and their shifts (XPS)", "surface": "bare Mo(110)", "species": "F (fluorine atom), adsorbed whole. It is bonded to 3 Mo of the surface, in a hollow with no atom of the next layer beneath it.", "structure_from": "r²SCAN+rVV10 in our DFT code relaxed it, after a search with a learned potential. It's the lowest structure found in which the adsorbate stays whole, and its reactions, which may lead lower, weren't searched for. In that functional it lies at -5.15 eV from the clean slab and the free adsorbate.", "series": ["Core levels after adsorption of single atoms on bare Mo(110), changing the element", "Core levels after adsorption of the radicals CH3, NH2, OH and F on bare Mo(110), changing the element", "Core levels after adsorption of F on the close-packed faces of bare metals, changing the metal", "Core levels after adsorption of F on the metals, nitrides and oxides that meet in selective deposition, changing the surface"], "slab": "The slab was cut from the bulk crystal, with 4 atomic layers. The lowest 2 are held at the bulk's places. Here its cell has 64 Mo and F in all, on 1.12 nm², which makes 0.89 of the added species per nm².", "definition": "A binding energy is the energy that takes one electron out of that atom's core shell, with the other electrons relaxed and the nuclei held, as in the main line of an X-ray photoelectron spectrum (XPS). It counts from the Fermi level. For a shift from a gas, the clean face's work function is added. A shift is this line less the other, so that a positive one is a higher binding energy. Its initial-state part is the change in the depth of the shell's Kohn–Sham level without a hole, and its final-state part is the rest, which is negative where the hole is better screened. Satellites, multiplets and vibrations are left out.", "method": "Plane-wave PAW DFT in VASP 6.6.1, in r²SCAN, RPBE and PBEsol, all on that one structure, with a cutoff of 450 eV, real-space projectors, Gaussian smearing of 0.15 eV, a Γ-centred 3×3 mesh, and the Coulomb kernel cut off across the vacuum. The PAW files are Mo_sv and F. Each energy is the difference of two self-consistent total energies, with and without the hole (ΔSCF). The hole is spherical and has no spin, and the rest of the core is frozen. The runs have no spin. The electron goes to the Fermi level. Our own classical correction, for a charge and its mirror image with the calculated dipole, takes out the repulsion of the hole's periodic images. Charges are Bader's, from critic2, and count the hole's own. They're only a rough guide to a shift, since a hole makes its atom's basin swell, and the border between two atoms of one element moves easily. So a species' gain of Bader electrons overstates what the hole draws from the slab, most of all where its atom is bonded to the surface. A bond here is a distance within about 0.4 Å of the sum of two covalent radii.", "scale": "The calculation gives only differences, so each functional is made to match one measured line of each element, which no shift depends on: F 1s at 694.31 eV in HF gas (as given by Beach, 1985); Mo 3d5/2 at 227.9 eV from the Fermi level in molybdenum (as given by the X-Ray Data Booklet).", "known_errors": "Our lab check was on faces of metals, clean and with atoms or small molecules. r²SCAN missed 19 measured shifts of the substrate's own top atoms by 0.07 eV on average, or 20% of their mean size (RPBE by 0.06 eV and PBEsol by 0.06 eV), and by 0.1 at most, and had the right sign in 15 of the 15 of 0.2 eV or more. It missed 34 binding energies by 0.20 eV on average, or 0.05% (RPBE by 0.26 eV and PBEsol by 0.27 eV), and by 0.7 at most. In a change of those from one species or surface to another it missed by 0.29 eV, or 23% of the changes' mean size. That met our own marks. It had no case like this one, with such a species on this sort of substrate, so these values' errors may be larger. On the molecules by which we chose the PAW files, r²SCAN's shifts differed on average from those of all-electron PySCF, whose whole core relaxes, by 0.03 eV for F (3%; 8 molecules; 0.01 eV in the final-state part alone) and 0.17 eV for Mo (3%; 4 molecules; 0.04 eV in the final-state part alone). In tests on Al, Cu or Ru, a line moved by 0.02 eV on average and 0.07 at most with the holes twice as far apart, at the same coverage (6 holes, in PBEsol); by 0.01 eV on average and 0.02 at most with a finer k-mesh (6 holes, in PBEsol); by 0.04 eV on average and 0.14 at most with a cutoff of 600 eV and exact projectors (6 holes, in r²SCAN). At the top of a tall species the holes' distance moved one by 0.11 eV. No thicker slab of a metal was tested. No shift of a surface species from a free molecule was checked against measurements, and such a one also has the error of the face's vacuum level. The lines are for this coverage, and include the field of the species in the other cells. In three PBEsol tests outside metals, a quarter of the coverage moved a line by 0.14 to 0.37 eV, or 14 to 27% of the species' change to the vacuum level. A line also depends on its structure: bonds 0.02 Å shorter moved one molecule's Hf 4f by 0.22 eV.", "substrate": {"about": "Its own lines are of a hole in a supercell of 64 atoms of the bulk crystal, at the slab's calculated lattice. The scales' crystals have lattices of their own, so even a pure metal's line can differ a little from the one that sets its scale.", "binding_energy_eV": {"Mo 3d5/2": {"r²SCAN": 227.9, "RPBE": 227.9, "PBEsol": 227.9}}, "clean_face's_work_function_eV": {"r²SCAN": 4.63, "RPBE": 4.45, "PBEsol": 4.74}, "work_function_with_the_species_in_r²SCAN_eV": 4.63}, "lines": [{"line": "F 1s", "atom": "F1", "which_is": "F, bonded to 3 Mo of the surface", "atoms_like_it_with_itself": 1, "bond_lengths_ang": {"surface Mo": [2.13, 2.29, 2.29]}, "height_over_the_clean_face's_outermost_heavy_atom_ang": 1.5, "binding_energy_eV": {"r²SCAN": 684.64, "RPBE": 684.59, "PBEsol": 684.72}, "shifts": [{"from": "free HF's F bonded to H", "eV": {"r²SCAN": -5.03, "RPBE": -5.27, "PBEsol": -4.85}, "initial-state_part_in_r²SCAN_eV": 0.73, "final-state_part_in_r²SCAN_eV": -5.76}], "in_r²SCAN": {"bader_charge_without_and_with_the_hole_e": [-0.75, -0.09], "species'_gain_of_bader_electrons_with_the_hole": 0.34, "correction_for_the_hole's_images_already_included_eV": 0.0}}, {"line": "Mo 3d5/2", "atom": "Mo2", "which_is": "surface Mo bonded to 10 Mo, and to F of the species", "atoms_like_it_with_itself": 3, "bond_lengths_ang": {"Mo": "2.65 to 3.16", "species F": [2.29]}, "height_over_the_clean_face's_outermost_heavy_atom_ang": 0.0, "binding_energy_eV": {"r²SCAN": 227.82, "RPBE": 227.8, "PBEsol": 227.81}, "shifts": [{"from": "the substrate's own line", "eV": {"r²SCAN": -0.07, "RPBE": -0.1, "PBEsol": -0.09}, "initial-state_part_in_r²SCAN_eV": 0.12, "final-state_part_in_r²SCAN_eV": -0.19}], "in_r²SCAN": {"bader_charge_without_and_with_the_hole_e": [0.13, -0.27], "correction_for_the_hole's_images_already_included_eV": 0.0}}], "agreement_of_the_functionals": {"shifts_whose_sign_they_agree_on": 1, "shifts_whose_sign_they_disagree_on": 0, "other_shifts_within_0.1_eV_of_zero_in_one_or_more": 1, "their_mean_span": "0.22 eV, or 9% of the shifts' mean size"}, "clean_face's_top_atoms'_binding_energies_in_r²SCAN_eV": ["Mo bonded to 10 Mo, 0.0 Å deep: 227.71", "Mo bonded to 14 Mo, 2.1 Å deep: 228.03"], "structure": {"about": "In Å, with z along the outward normal. The atoms with lines are numbered, and the rest of the species and the slab's nearest atoms follow.", "cell_ang": [[10.891, 0.0, 0.0], [-3.63, 10.268, 0.0], [0.0, 0.0, 19.0]], "atoms": ["F1 0.00 0.00 0.00", "Mo2 0.26 1.75 -1.45", "Mo 1.27 -0.90 -1.46", "Mo -1.57 -0.83 -1.45", "Mo -0.61 4.25 -1.48", "Mo -0.62 0.43 -3.59", "Mo 1.20 3.01 -3.62", "Mo -2.50 1.77 -1.49", "Mo 3.03 1.73 -1.49", "Mo -1.52 3.00 -3.61", "Mo 2.10 0.43 -3.60", "Mo 2.11 4.28 -1.48"]}, "run_times": ["the ground state of a slab in VASP, in PBEsol and then RPBE and then r²SCAN (65 atoms): 3,523 s on 16 vCPUs (AMD EPYC).", "a core hole of a slab in VASP, in PBEsol and then RPBE and then r²SCAN, 2 runs (65 atoms): 2,533 to 3,758 s each on 16 vCPUs (AMD EPYC)."]}